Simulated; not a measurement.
{"formula": "RbLiPb2Br6", "space_group": "R3", "property": "band gap", "method": {"name": "HSE06, without phonons or spin–orbit coupling, but for the values that name the coupling", "program": "dft", "known_error": "In our tests on 56 compounds of Tl, Pb or Bi, HSE06 without spin–orbit coupling missed the measured gap by 0.5 eV on average, and was usually too wide."}, "notes": ["HSE06's band edges were sought on its k-mesh, at points where the ground state's bands lie at or near their edges, and where its own levels pointed to a narrower gap. So a place that symmetry doesn't fix is usually taken from those bands, and is only rough.", "The change that spin–orbit coupling makes to the gap is from HSE06 made self-consistent with it.", "If this is a halide perovskite, its gap with the coupling is far too narrow: in our tests by 0.5 eV with germanium, and in static cubic cells by 1.1 to 2.1 with tin and 1.5 with lead.", "Coordinates of k are in the reciprocal axes of the conventional cell."], "values": {"band_gap_eV": 3.5, "gap_type": "indirect", "valence_top_at": "Γ", "conduction_bottom_at": "near k = (0.23, −0.16, 0.52)", "least_direct_gap_eV": 3.62, "least_direct_gap_at": "near k = (0, 0, 0.25)", "band_gap_with_spin_orbit_eV": 2.47, "least_direct_gap_with_spin_orbit_eV": 2.52}, "structure": {"cell": {"a": 7.63, "c": 20.463}, "sites": [["Rb", "3a", 0, 0, 0], ["Li", "3a", 0, 0, 0.4757], ["Pb", "3a", 0, 0, 0.2822], ["Pb", "3a", 0, 0, 0.7984], ["Br", "9b", 0.0115, 0.3567, 0.2157], ["Br", "9b", 0.0279, 0.6118, 0.0548]], "relaxed_in": "r²SCAN+rVV10", "starting_structure": "a calculated one from the Alexandria database"}, "ground_state": {"method": "r²SCAN+rVV10", "program": "dft", "energy_above_hull_meV_per_atom": 78, "band_gap_eV": 3.13, "band_gap_with_spin_orbit_eV": 2.12, "magnetic_order": "none"}, "notes_on_the_results": {"notes": ["At their nearest, the two edges' k-points lie 0.25 Å⁻¹ apart."]}, "run_times": {"this_property": ["HSE06 single point with band energies, 2 runs (10 atoms, 16 k-points): 11 s (bands at 4 k-points) and 21 s (bands at 2 k-points) on 16 vCPUs.", "HSE06+SOC single point with band energies (10 atoms, 16 k-points, bands at 4 k-points): 3.9 min on 16 vCPUs (Intel Xeon).", "Together these used 71 vCPU-minutes."]}}